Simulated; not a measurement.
{"subject": "Diffusion of one Cu adatom at an A step (with a square microfacet) of Ni(111)", "series": ["Adatoms at an A step (with a square microfacet) of Ni(111), in which the adatom changes", "Cu adatoms at an A step (with a square microfacet) of metals' close-packed faces, in which the substrate's metal changes"], "substrate": "The cell has Ni₈₀ and one adatom, in 10.05 × 10.36 Å at 90°, and is 24.1 Å high. It was cut from the fcc crystal (a = 3.554 Å in RPBE), with close-packed rows along x, and its lowest 40 atoms are held. The slab is the vicinal (3 2 2) face, whose straight steps have no kinks and lie only four or five rows apart. In RPBE the slab's moments of over 0.3 μB are all parallel. The clean slab was relaxed in each semilocal method, also from one random shake, which found nothing lower by over 0.02 eV. No other reconstruction was tried, whatever the real face does.", "method": {"RPBE": "Plane-wave PAW in the DFT code, with a cutoff of 420 eV (the middle of a smooth one), 3 × 3 k-points centred on Γ, Gaussian smearing of 0.15 eV extrapolated to zero, and a dipole correction. Spin is collinear, with a free moment. Each site and saddle is converged to 0.03 eV/Å on DFT's own forces, and each saddle's DFT curvature along its path is negative or nearly zero, unless a doubt says otherwise. Forces had an SCF tolerance of 1e-6 eV an atom, which is looser than the default. Each energy had the default, and the program's search for lower electronic states. In a magnetic slab that search keeps the order of the slab's moments.", "r²SCAN+rVV10": "Converged in the same way at its own lattice constant (-2.5%), with a cutoff of 510 eV. Its points began at RPBE's, and it had no search of its own for other sites or paths.", "search": "The learned potential PET-OMat-S v1.0.0, corrected to this case's 41 RPBE points, proposed the structures. From 18 unlike places it found 6 sites and traced 4 paths between sites, and 3 exchanges with one surface atom, of which DFT followed the lowest if it came within about 0.6 eV of the hops. Every energy here is DFT's, but which sites a saddle joins, and the stability of each point in other directions, rest on that corrected potential.", "left_out": "The energies have no zero-point or thermal part, and no spin–orbit coupling. The cell is neutral, and the surface has no defects but those named."}, "known_errors": ["Against 5 measured barriers along steps, r²SCAN+rVV10's median error is 35% (0.27 eV), and against 10 measured Ehrlich–Schwoebel barriers it is 0.15 eV (120% of their mean size), with 0.68 eV the worst. PBEsol's are 39% and 136%, and RPBE's 30% and 98%. Always guessing the median measured value would err by 18% and 0.05 eV (44%), so both miss our marks. It was noticed afterwards that one measured descent probably counts from a trap at the step's brink. Counted so, r²SCAN+rVV10's median error falls to 0.10 eV (85%), which still misses. Real steps have kinks, at which descent can be easier. On flat faces, mostly of metals, r²SCAN+rVV10's barriers have a median error of 26% against 87 measurements, which misses our mark of 20%.", "Against 26 measured adsorption energies of metal atoms, nearly all on metals, r²SCAN+rVV10's median error is 26% (0.53 eV; always guessing the measured median gives 15%), and it binds too strongly in 21. That misses our mark of 10%.", "A harder search from other starts, begun on another potential, was made for 7 random cases of this sort (1 slower one had not ended, and may do worse). It changed none of 27 barriers by over 0.03 eV, and 1 more had a value in only one of the searches. Rearranged structures are only met by chance, and it met one over 0.1 eV below the usual search's lowest in none of those cases.", "In 4 random cases at steps, one more layer with a finer k-mesh and more vacuum changed barriers by a mean of 0.02 eV (4% of their mean size) and at most 0.05 eV, and adsorption energies by a mean of 0.01 eV (1% or less of their mean size) and at most 0.01 eV. It changed one case's Ehrlich–Schwoebel barriers by more, from +0.09 to -0.06 eV by a hop, and from -0.07 to -0.16 by exchange. Wider terraces weren't tried. "], "meanings": "An adsorption energy is from the clean slab and the free atom, and is negative where the atom binds. The terrace's hop runs along the step, between the first and second rows behind the edge's own. A barrier for descending counts from the lowest site at the brink, or from the terrace's if the brink has none. An Ehrlich–Schwoebel barrier is the descent's saddle less that of the terrace's hop. In an exchange the adatom takes the place of an atom of the edge, and pushes it out to the step's foot. Exchange on the terrace and along the foot isn't covered, though on some (100) faces it is the terrace's easier move.", "energies_eV": {"barrier for hopping on the terrace": {"RPBE": 0.063, "r²SCAN+rVV10": 0.085}, "barrier for hopping along the step's foot": {"RPBE": 0.302, "r²SCAN+rVV10": 0.37}, "barrier for descending by a hop": {"RPBE": 0.428, "r²SCAN+rVV10": 0.541}, "Ehrlich–Schwoebel barrier, by a hop": {"RPBE": 0.349, "r²SCAN+rVV10": 0.501}, "barrier for descending by exchange": {"RPBE": 0.624, "r²SCAN+rVV10": 0.619}, "Ehrlich–Schwoebel barrier, by exchange": {"RPBE": 0.545, "r²SCAN+rVV10": 0.579}, "energy at the step's foot, from the terrace": {"RPBE": -0.617, "r²SCAN+rVV10": -0.804}, "adsorption energy at the step's foot": {"RPBE": -3.105, "r²SCAN+rVV10": -4.09}}, "rates_per_second": {"about": "At 25, 100, 250 and 400 °C, for crossing one copy of that saddle from the site that its barrier counts from, by transition-state theory with no tunnelling or recrossing. Every method takes RPBE's prefactors, which treat the adatom alone, on a held slab, as a quantum harmonic oscillator. The prefactors haven't been checked against measurements, and an error of 0.1 eV in a barrier changes a rate 49-fold at 25 °C and 5.6-fold at 400 °C.", "hopping on the terrace": {"prefactor": "1.7e12, 1.7e12, 1.7e12, 1.7e12 (from vibrations of 2.3, 2.3 and 5.3 THz at the site, and 3.1 and 5.4 THz across the saddle)", "RPBE": "1.5e11, 2.4e11, 4.2e11, 5.7e11", "r²SCAN+rVV10": "6.2e10, 1.2e11, 2.6e11, 3.9e11"}, "hopping along the step's foot": {"prefactor": "3.6e12, 3.6e12, 3.6e12, 3.6e12 (from vibrations of 3.0, 3.8 and 4.9 THz at the site, and 2.9 and 5.3 THz across the saddle)", "RPBE": "2.8e7, 3.0e8, 4.4e9, 2.0e10", "r²SCAN+rVV10": "2.0e6, 3.6e7, 9.8e8, 6.1e9"}, "descending by a hop": {"prefactor": "1.8e12, 1.8e12, 1.8e12, 1.8e12 (from vibrations of 2.2, 2.3 and 5.3 THz at the site, and 3.0 and 5.1 THz across the saddle)", "RPBE": "1.1e5, 3.0e6, 1.4e8, 1.1e9", "r²SCAN+rVV10": "1.3e3, 9.0e4, 1.1e7, 1.6e8"}, "descending by exchange": {"prefactor": "1.7e12, 1.7e12, 1.7e12, 1.7e12 (assumed to be that for hopping on the terrace, so these rates may be tenfold off or more)", "RPBE": "4.8e1, 6.4e3, 1.7e6, 3.6e7", "r²SCAN+rVV10": "5.9e1, 7.4e3, 1.9e6, 3.9e7"}}, "sites_and_saddles_in_RPBE": {"terrace site": {"nearest_neighbours_A": "3 Ni at 2.41", "distance_beyond_the_edge's_row_A": -3.54, "height_over_the_edge's_row_A": 1.97, "most_displaced_atom_of_the_slab": "Ni, by 0.04 Å", "adatom's_Bader_charge_e": 0.07, "adatom's_Hirshfeld_moment_muB_along_the_top_layer's": 0.04, "change_in_the_work_function_eV": -0.32, "atoms_around_the_adatom_A": "Cu 0.00 0.00 0.00; Ni -1.28 0.34 -2.02; Ni 1.28 0.33 -2.02; Ni 0.00 -1.82 -1.59; Ni 0.00 2.45 -2.42; Ni -2.51 -1.78 -1.58; Ni 2.51 -1.78 -1.58; Ni 0.00 0.64 -4.14"}, "saddle on the terrace": {"energy_over_the_terrace_site_eV": 0.063, "nearest_neighbours_A": "2 Ni at 2.35, 1 Ni at 2.81", "distance_beyond_the_edge's_row_A": -3.15, "height_over_the_edge's_row_A": 1.97, "most_displaced_atom_of_the_slab": "Ni, by 0.08 Å", "adatom's_Bader_charge_e": 0.08, "adatom's_Hirshfeld_moment_muB_along_the_top_layer's": 0.04, "change_in_the_work_function_eV": -0.32, "adatom's_rough_share_of_the_motion_along_the_path": 0.98, "atoms_around_the_adatom_A": "Cu 0.00 0.00 0.00; Ni 0.67 -1.47 -1.71; Ni -0.64 0.74 -2.14; Ni -1.84 -1.38 -1.62; Ni 1.87 0.69 -2.03; Ni -0.61 -3.50 -1.30; Ni -3.14 0.71 -2.09; Ni 0.64 2.83 -2.51; Ni 3.17 -1.41 -1.67; Ni -0.61 -1.12 -3.81"}, "site at the brink": {"energy_over_the_terrace_site_eV": -0.015, "nearest_neighbours_A": "2 Ni at 2.41, 1 Ni at 2.42", "distance_beyond_the_edge's_row_A": -1.39, "height_over_the_edge's_row_A": 1.96, "most_displaced_atom_of_the_slab": "Ni, by 0.03 Å", "adatom's_Bader_charge_e": 0.05, "adatom's_Hirshfeld_moment_muB_along_the_top_layer's": 0.04, "change_in_the_work_function_eV": -0.31, "atoms_around_the_adatom_A": "Cu 0.00 0.00 0.00; Ni -1.28 0.34 -2.02; Ni 1.28 0.34 -2.01; Ni 0.00 -1.77 -1.65; Ni 0.00 2.44 -2.41; Ni -2.50 -1.74 -1.63; Ni 2.51 -1.74 -1.63; Ni 0.00 0.61 -4.14"}, "saddle of the descent by a hop": {"energy_over_the_terrace_site_eV": 0.412, "nearest_neighbours_A": "2 Ni at 2.36", "distance_beyond_the_edge's_row_A": 1.06, "height_over_the_edge's_row_A": 1.68, "most_displaced_atom_of_the_slab": "Ni, by 0.03 Å", "adatom's_Bader_charge_e": 0.03, "adatom's_Hirshfeld_moment_muB_along_the_top_layer's": 0.03, "change_in_the_work_function_eV": -0.26, "adatom's_rough_share_of_the_motion_along_the_path": 0.98, "atoms_around_the_adatom_A": "Cu 0.00 0.00 0.00; Ni -1.28 0.71 -1.84; Ni 1.28 0.71 -1.84; Ni 0.00 2.77 -2.21; Ni -1.26 -1.22 -3.41; Ni 1.26 -1.22 -3.41; Ni 0.00 0.90 -3.92"}, "saddle of the descent by exchange": {"energy_over_the_terrace_site_eV": 0.608, "nearest_neighbours_A": "1 Ni at 2.35, 1 Ni at 2.38, 1 Ni at 2.48, 1 Ni at 2.62", "distance_beyond_the_edge's_row_A": -0.52, "height_over_the_edge's_row_A": 1.32, "most_displaced_atom_of_the_slab": "Ni, by 1.34 Å, with its neighbours 1 Ni at 2.23, 1 Ni at 2.31, 1 Cu at 2.35, 2 Ni at 2.56 Å", "adatom's_Bader_charge_e": -0.02, "adatom's_Hirshfeld_moment_muB_along_the_top_layer's": 0.03, "change_in_the_work_function_eV": -0.11, "adatom's_rough_share_of_the_motion_along_the_path": 0.36, "atoms_around_the_adatom_A": "Cu 0.00 0.00 0.00; Ni -0.86 -1.92 -1.05; Ni 1.10 1.38 -1.60; Ni -1.44 1.31 -1.54; Ni 2.24 -0.73 -1.14; Ni -2.82 -0.70 -1.12; Ni 1.05 -0.58 -3.22; Ni -1.41 -0.60 -3.17; Ni -0.18 3.43 -1.98; Ni -0.19 1.58 -3.69; Ni -0.09 -2.79 -2.96; Ni 3.57 1.33 -1.56"}, "site at the step's foot": {"energy_over_the_terrace_site_eV": -0.617, "nearest_neighbours_A": "2 Ni at 2.45, 3 Ni at 2.52", "distance_beyond_the_edge's_row_A": 2.21, "height_over_the_edge's_row_A": 0.04, "most_displaced_atom_of_the_slab": "Ni, by 0.04 Å", "adatom's_Bader_charge_e": 0.04, "adatom's_Hirshfeld_moment_muB_along_the_top_layer's": 0.01, "change_in_the_work_function_eV": -0.09, "atoms_around_the_adatom_A": "Cu 0.00 0.00 0.00; Ni -1.29 0.22 -2.07; Ni 1.29 0.22 -2.07; Ni -1.26 2.14 -0.46; Ni 1.26 2.14 -0.46; Ni 0.00 -1.90 -1.66; Ni 0.00 2.36 -2.54; Ni -2.51 -1.89 -1.67; Ni 2.51 -1.89 -1.67"}, "saddle along the step's foot": {"energy_over_the_terrace_site_eV": -0.315, "nearest_neighbours_A": "1 Ni at 2.32, 1 Ni at 2.55, 2 Ni at 2.58", "distance_beyond_the_edge's_row_A": 2.62, "height_over_the_edge's_row_A": 0.01, "most_displaced_atom_of_the_slab": "Ni, by 0.14 Å", "adatom's_Bader_charge_e": 0.07, "adatom's_Hirshfeld_moment_muB_along_the_top_layer's": 0.01, "change_in_the_work_function_eV": -0.14, "adatom's_rough_share_of_the_motion_along_the_path": 0.97, "atoms_around_the_adatom_A": "Cu 0.00 0.00 0.00; Ni 0.00 0.66 -2.23; Ni 0.00 2.50 -0.53; Ni -1.25 -1.48 -1.70; Ni 1.25 -1.48 -1.70; Ni -2.51 0.63 -2.08; Ni 2.51 0.63 -2.08; Ni -2.50 2.54 -0.52; Ni 2.51 2.54 -0.52; Ni 0.00 -3.62 -1.30; Ni -1.26 2.78 -2.60; Ni 1.26 2.78 -2.60; Ni 0.00 -1.18 -3.88"}}, "clean_surface": {"work_function_eV": {"RPBE": 4.68, "r²SCAN+rVV10": 4.78}, "largest_Hirshfeld_moment_of_an_atom_muB": {"RPBE": 0.77, "r²SCAN+rVV10": 0.92}}, "free_atom": {"moment_muB": {"RPBE": 1.0, "r²SCAN+rVV10": 1.0}}, "run_times": ["r²SCAN+rVV10 relaxation of a bulk metal in the DFT code (1 atoms): 9 s on 8 vCPUs (AMD EPYC).", "r²SCAN+rVV10 relaxation of a clean slab (80 atoms): 1,512 s on 16 vCPUs (Intel Xeon 6975P-C).", "RPBE relaxation of a bulk metal in the DFT code (1 atoms): 8 s on 8 vCPUs (AMD EPYC).", "RPBE relaxation of a clean slab, 2 runs (80 atoms): 69 to 337 s each on 16 vCPUs (AMD EPYC).", "search for sites and paths on the learned potential PET-OMat-S v1.0.0 (81 atoms): 151 s on 8 vCPUs (AMD EPYC).", "RPBE single points that steer the search in the DFT code, 6 runs (81 atoms): 84 to 295 s each on 16 vCPUs (AMD EPYC, Intel Xeon).", "search for sites and paths on the learned potential PET-OMat-S v1.0.0, corrected to the DFT points so far, 3 runs (81 atoms): 170 to 216 s each on 8 vCPUs (AMD EPYC).", "RPBE points that settle a minimum, and its search for lower states, in the DFT code, 4 runs (81 atoms): 384 to 585 s each on 16 vCPUs (AMD EPYC, AMD EPYC 9755, Intel Xeon).", "RPBE points that settle a saddle, and its search for lower states, in the DFT code, 4 runs (81 atoms): 611 to 3,239 s each on 16 vCPUs (AMD EPYC, AMD EPYC 9755, Intel Xeon 6975P-C).", "RPBE single point of a clean slab, with the search for lower states, in the DFT code (80 atoms): 314 s on 16 vCPUs (AMD EPYC).", "RPBE states of a free atom in the DFT code (1 atoms): 11 s on 8 vCPUs (AMD EPYC).", "RPBE single points for the adatom's vibrations in the DFT code, 6 runs (81 atoms): 377 to 1,077 s each on 16 vCPUs (AMD EPYC, Intel Xeon, Intel Xeon 6975P-C, Intel Xeon Platinum 8175M).", "r²SCAN+rVV10 single point of a clean slab, with the search for lower states, in the DFT code (80 atoms): 855 s on 16 vCPUs (Intel Xeon).", "r²SCAN+rVV10 states of a free atom in the DFT code (1 atoms): 30 s on 8 vCPUs (AMD EPYC).", "r²SCAN+rVV10 points that settle a minimum, and its search for lower states, in the DFT code, 3 runs (81 atoms): 822 to 1,397 s each on 16 vCPUs (AMD EPYC, Intel Xeon).", "r²SCAN+rVV10 points that settle a saddle, and its search for lower states, in the DFT code, 4 runs (81 atoms): 1,017 to 1,886 s each on 16 vCPUs (Intel Xeon, Intel Xeon 6975P-C)."]}